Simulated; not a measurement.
{"formula": "Y2MnAuC", "space_group": "P4/mmm", "property": "plasma frequency and Fermi velocity", "method": {"name": "r²SCAN", "program": "The DFT code and BoltzTraP2 26.3.1", "known_error": "In our tests on 28 metals, its plasma frequencies missed the measured ones by 13% in the median and were mostly too high, most of all in the magnets Fe and FeSn, at 1.7 and 2.6 times the measured."}, "notes": ["BoltzTraP2 interpolated the bands from 276 irreducible k-points. The sums over the Fermi surface are at 300 K, without spin–orbit coupling. The plasma frequency is Drude's, unscreened. All electrons are taken to have one mean free path λ, which isn't calculated. Correlations that make electrons heavier are left out.", "These are the figures of the magnetic order that is given, and can change much with that order.", "The remaining notes are on the crystal's structure and ground state.", "r²SCAN can give a metal moments that are too large, or that the real one lacks, and can choose the wrong order."], "structure": {"cell": {"a": 4.942, "c": 3.911}, "sites": [["Y", "2e", 0, 0.5, 0.5], ["Mn", "1a", 0, 0, 0], ["Au", "1c", 0.5, 0.5, 0], ["C", "1b", 0, 0, 0.5]], "relaxed_in": "r²SCAN", "starting_structure": "a calculated one from the Alexandria database"}, "values": {"plasma_frequency_eV": 3.09, "rms_fermi_velocity_1e5_m_per_s": 4.4, "resistivity_times_mean_free_path_1e-16_ohm_m2": 24.1, "lowest_plasma_frequency_eV": 2.98, "highest_plasma_frequency_eV": 3.31, "resistivity_times_mean_free_path_along_best_axis_1e-16_ohm_m2": 22.0, "resistivity_times_mean_free_path_along_worst_axis_1e-16_ohm_m2": 25.3}, "ground_state": {"method": "r²SCAN", "program": "dft", "energy_above_hull_meV_per_atom": 0, "magnetic_order": "antiferromagnetic"}, "notes_on_the_results": {"notes": ["The plasma frequency is 2.98 eV in the ab plane and 3.31 along c, with a root mean square of 3.09. On their own k-mesh, these sums have 0.36 states per eV and atom at the Fermi level.", "The resistivity times λ is 25.3 × 10⁻¹⁶ Ω m² in the ab plane and 22.0 along c, with a harmonic mean of 24.1."]}, "run_times": {"this_property": ["r²SCAN single point with band energies, 5 runs (10 atoms, 490 k-points, spin-polarised): from 14 s (bands at 50 k-points) to 25 s (bands at 320 k-points) on 16 vCPUs (AMD EPYC), summing to 1.7 min.", "BoltzTraP2, band interpolation and Boltzmann transport, 3 runs (10 atoms, 10 bands): from 5 s (50 irreducible k-points) to 5 s (276 irreducible k-points) on 4 vCPUs (AMD EPYC), summing to 15 s.", "Together these used 28 vCPU-minutes."]}}